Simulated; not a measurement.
{"material": "amorphous Si₀.₈Ta₀.₂O₂.₁ on GaN", "family": "amorphous insulators on GaN and silicon carbide", "design": {"channel": "GaN", "host": "Si", "guest": "Ta", "share": 0.2, "nitrogen": 0}, "what": "one periodic stack of amorphous Si₀.₈Ta₀.₂O₂.₁ and GaN(0001), with two interfaces", "formula": "Ga120Ta8H18N120O93Si32", "method": "Quenched from the melt with the learned potential PET-MAD, and partly relaxed in r²SCAN with the channel's inner planes held. The barriers use this stack's line-up, HSE06 edges for the channel, and dielectric-dependent PBE0 edges for the vibrating glass. The channel is two mirrored halves, whose backs are capped with hydrogen and face each other across a gap.", "check_against_measurements": {"summary": "Barriers for holes were compared with 18 photoemission values from three groups, mostly of simple oxides on GaN. A change of insulator within one group's values was 0.63 eV off, against 1.03 eV for predicting no change, but among the metal oxides alone it was hardly better than predicting no change. Barriers for electrons failed the same check (1.6 eV off, no better than no change), and oxynitrides, the interface's own dipole and the other properties are unchecked.", "properties": {"barrier for holes": {"bar": "missed, with an error in a change of 0.63 eV, where 0.5 was allowed and predicting no change gives 1.03", "least_change_taken_as_resolved": "0.65 eV"}}, "failed": {"barrier for electrons": "an error in a change of 1.63 eV, against a bar of 0.50 and 1.60 for predicting no change"}}, "known_limit": "Against 12 measured cases on GaN and SiC, ten of this method's conduction edges were within about 0.8 eV, as often high as low. MgO's was about 3 eV too low, and that of an oxide of Al and Ti 1.5 eV too high. So a change in the barrier for electrons between insulators was no better than predicting none.", "caveats": ["By our own rule, a cell is partly crystallised if its cations' strongest Bragg peak is over half a perfect crystal's. Glassy ones have 0.15 to 0.4 of it, and some lie between.", "The hybrid's gaps of these glasses can miss those of real films by about 2 eV either way. Silica's is 9.9 eV against a measured 8.9 (Afanas'ev and Stesmans, 2000), and MgO's barriers on GaN are 2.3 eV for holes and 0.1 for electrons, against a measured 1.2 and 2.8 (Supardan and colleagues, 2019)."], "against_photoemission": "This very pair wasn't compared. In the check's SiO₂ on GaN, the barrier for holes is within 0.1 eV of the median of 2 series of measurements (whose values span 1.2 eV). This design may miss by another amount.", "quench_ps": 13.8, "partly_crystallised": false, "strongest_bragg_peak_of_the_cations": 0.173, "barriers_ev": {"electrons": 2.639, "holes": 2.453}, "r2scan_gap_at_one_k_point_ev": 2.311, "largest_force_left_ev_angstrom": 0.156, "structure_from_learned_potential": {"lattice_angstrom": [[9.567, 5.524, 0.0], [-9.567, 5.524, 0.0], [0.0, 0.0, 48.488]], "sites_fractional": [["Ga", 0.0025, 0.5003, 0.5787], ["Ga", 0.1722, 0.8364, 0.5743], ["Ga", 0.0079, 0.9969, 0.5771], ["Ga", 0.1677, 0.337, 0.5799], ["Ga", 0.3361, 0.6695, 0.577], ["Ga", 0.3361, 0.1743, 0.5815], ["Ga", 0.5031, 0.5081, 0.5813], ["Ga", 0.6712, 0.837, 0.5755], ["Ga", 0.5013, 0.0036, 0.5801], ["Ga", 0.6635, 0.3215, 0.5804], ["Ga", 0.8369, 0.6648, 0.5769], ["Ga", 0.8465, 0.1726, 0.5796], ["N", 0.1697, 0.6667, 0.5646], ["N", 0.3374, 0.0099, 0.5658], ["N", 0.1709, 0.1722, 0.5661], ["N", 0.3365, 0.503, 0.5661], ["N", 0.5002, 0.8368, 0.5646], ["N", 0.5046, 0.3401, 0.5676], ["N", 0.6695, 0.666, 0.5652], ["N", 0.8422, 0.0035, 0.5659], ["N", 0.6729, 0.1611, 0.5655], ["N", 0.8298, 0.4914, 0.5664], ["N", 0.0026, 0.8289, 0.5623], ["N", 0.0071, 0.338, 0.5643], ["Ga", 0.1666, 0.6655, 0.5245], ["Ga", 0.335, 0.003, 0.5253], ["Ga", 0.1681, 0.1681, 0.5258], ["Ga", 0.3337, 0.4997, 0.5255], ["Ga", 0.4995, 0.8343, 0.5248], ["Ga", 0.5009, 0.3347, 0.5265], ["Ga", 0.6664, 0.6653, 0.5251], ["Ga", 0.8352, 0.0017, 0.5252], ["Ga", 0.6678, 0.1657, 0.5256], ["Ga", 0.8324, 0.4977, 0.5257], ["Ga", 0.9997, 0.8328, 0.5235], ["Ga", 0.0012, 0.3337, 0.525], ["N", 0.0, 0.5, 0.5119], ["N", 0.1667, 0.8333, 0.5119], ["N", 0.0, 0.0, 0.5119], ["N", 0.1667, 0.3333, 0.5119], ["N", 0.3333, 0.6667, 0.5119], ["N", 0.3333, 0.1667, 0.5119], ["N", 0.5, 0.5, 0.5119], ["N", 0.6667, 0.8333, 0.5119], ["N", 0.5, 0.0, 0.5119], ["N", 0.6667, 0.3333, 0.5119], ["N", 0.8333, 0.6667, 0.5119], ["N", 0.8333, 0.1667, 0.5119], ["Ga", 0.0, 0.5, 0.4715], ["Ga", 0.1667, 0.8333, 0.4715], ["Ga", 0.0, 0.0, 0.4715], ["Ga", 0.1667, 0.3333, 0.4715], ["Ga", 0.3333, 0.6667, 0.4715], ["Ga", 0.3333, 0.1667, 0.4715], ["Ga", 0.5, 0.5, 0.4715], ["Ga", 0.6667, 0.8333, 0.4715], ["Ga", 0.5, 0.0, 0.4715], ["Ga", 0.6667, 0.3333, 0.4715], ["Ga", 0.8333, 0.6667, 0.4715], ["Ga", 0.8333, 0.1667, 0.4715], ["N", 0.1667, 0.6667, 0.4583], ["N", 0.3333, 1.0, 0.4583], ["N", 0.1667, 0.1667, 0.4583], ["N", 0.3333, 0.5, 0.4583], ["N", 0.5, 0.8333, 0.4583], ["N", 0.5, 0.3333, 0.4583], ["N", 0.6667, 0.6667, 0.4583], ["N", 0.8333, 1.0, 0.4583], ["N", 0.6667, 0.1667, 0.4583], ["N", 0.8333, 0.5, 0.4583], ["N", 0.0, 0.8333, 0.4583], ["N", 1.0, 0.3333, 0.4583], ["Ga", 0.1667, 0.6667, 0.418], ["Ga", 0.3333, 1.0, 0.418], ["Ga", 0.1667, 0.1667, 0.418], ["Ga", 0.3333, 0.5, 0.418], ["Ga", 0.5, 0.8333, 0.418], ["Ga", 0.5, 0.3333, 0.418], ["Ga", 0.6667, 0.6667, 0.418], ["Ga", 0.8333, 1.0, 0.418], ["Ga", 0.6667, 0.1667, 0.418], ["Ga", 0.8333, 0.5, 0.418], ["Ga", 0.0, 0.8333, 0.418], ["Ga", 1.0, 0.3333, 0.418], ["N", 0.0, 0.5, 0.4048], ["N", 0.1667, 0.8333, 0.4048], ["N", 0.0, 0.0, 0.4048], ["N", 0.1667, 0.3333, 0.4048], ["N", 0.3333, 0.6667, 0.4048], ["N", 0.3333, 0.1667, 0.4048], ["N", 0.5, 0.5, 0.4048], ["N", 0.6667, 0.8333, 0.4048], ["N", 0.5, 0.0, 0.4048], ["N", 0.6667, 0.3333, 0.4048], ["N", 0.8333, 0.6667, 0.4048], ["N", 0.8333, 0.1667, 0.4048], ["Ga", 0.0, 0.5, 0.3644], ["Ga", 0.1667, 0.8333, 0.3644], ["Ga", 0.0, 0.0, 0.3644], ["Ga", 0.1667, 0.3333, 0.3644], ["Ga", 0.3333, 0.6667, 0.3644], ["Ga", 0.3333, 0.1667, 0.3644], ["Ga", 0.5, 0.5, 0.3644], ["Ga", 0.6667, 0.8333, 0.3644], ["Ga", 0.5, 0.0, 0.3644], ["Ga", 0.6667, 0.3333, 0.3644], ["Ga", 0.8333, 0.6667, 0.3644], ["Ga", 0.8333, 0.1667, 0.3644], ["N", 0.1667, 0.6667, 0.3512], ["N", 0.3333, 1.0, 0.3512], ["N", 0.1667, 0.1667, 0.3512], ["N", 0.3333, 0.5, 0.3512], ["N", 0.5, 0.8333, 0.3512], ["N", 0.5, 0.3333, 0.3512], ["N", 0.6667, 0.6667, 0.3512], ["N", 0.8333, 1.0, 0.3512], ["N", 0.6667, 0.1667, 0.3512], ["N", 0.8333, 0.5, 0.3512], ["N", 0.0, 0.8333, 0.3512], ["N", 1.0, 0.3333, 0.3512], ["H", 0.3333, 1.0, 0.3302], ["H", 0.1667, 0.1667, 0.3302], ["H", 0.3333, 0.5, 0.3302], ["H", 0.5, 0.8333, 0.3302], ["H", 0.6667, 0.6667, 0.3302], ["H", 0.6667, 0.1667, 0.3302], ["H", 0.8333, 0.5, 0.3302], ["H", 0.0, 0.8333, 0.3302], ["H", 1.0, 0.3333, 0.3302], ["Ga", 0.9927, 0.4996, 0.0051], ["Ga", 0.1631, 0.8373, 0.9972], ["Ga", 0.9976, 0.998, 0.9974], ["Ga", 0.1609, 0.3336, 0.9975], ["Ga", 0.3344, 0.6662, 0.0052], ["Ga", 0.325, 0.1623, 0.9997], ["Ga", 0.4992, 0.5059, 0.0004], ["Ga", 0.6706, 0.8381, 0.9954], ["Ga", 0.4898, 0.9981, 0.0013], ["Ga", 0.6696, 0.3372, 0.0012], ["Ga", 0.8302, 0.6699, 0.003], ["Ga", 0.822, 0.1627, 0.998], ["N", 0.1655, 0.6674, 0.0118], ["N", 0.3232, 0.9974, 0.015], ["N", 0.1611, 0.1692, 0.0119], ["N", 0.3259, 0.4961, 0.0138], ["N", 0.5015, 0.8335, 0.0123], ["N", 0.4969, 0.3346, 0.0116], ["N", 0.6633, 0.6728, 0.0137], ["N", 0.8333, 0.0025, 0.012], ["N", 0.6587, 0.1646, 0.0137], ["N", 0.8331, 0.5057, 0.016], ["N", 0.9995, 0.8357, 0.0141], ["N", 0.992, 0.3311, 0.0119], ["Ga", 0.1666, 0.6688, 0.0539], ["Ga", 0.3314, 0.9995, 0.0539], ["Ga", 0.1651, 0.166, 0.0524], ["Ga", 0.332, 0.4978, 0.054], ["Ga", 0.5031, 0.835, 0.0533], ["Ga", 0.4991, 0.3329, 0.0528], ["Ga", 0.6662, 0.6687, 0.0534], ["Ga", 0.8338, 0.9997, 0.0521], ["Ga", 0.6662, 0.1663, 0.0534], ["Ga", 0.8325, 0.5009, 0.0553], ["Ga", 0.001, 0.835, 0.0533], ["Ga", 0.9988, 0.331, 0.0531], ["N", 0.0, 0.5, 0.0668], ["N", 0.1667, 0.8333, 0.0668], ["N", 0.0, 0.0, 0.0668], ["N", 0.1667, 0.3333, 0.0668], ["N", 0.3333, 0.6667, 0.0668], ["N", 0.3333, 0.1667, 0.0668], ["N", 0.5, 0.5, 0.0668], ["N", 0.6667, 0.8333, 0.0668], ["N", 0.5, 0.0, 0.0668], ["N", 0.6667, 0.3333, 0.0668], ["N", 0.8333, 0.6667, 0.0668], ["N", 0.8333, 0.1667, 0.0668], ["Ga", 0.0, 0.5, 0.1071], ["Ga", 0.1667, 0.8333, 0.1071], ["Ga", 0.0, 0.0, 0.1071], ["Ga", 0.1667, 0.3333, 0.1071], ["Ga", 0.3333, 0.6667, 0.1071], ["Ga", 0.3333, 0.1667, 0.1071], ["Ga", 0.5, 0.5, 0.1071], ["Ga", 0.6667, 0.8333, 0.1071], ["Ga", 0.5, 0.0, 0.1071], ["Ga", 0.6667, 0.3333, 0.1071], ["Ga", 0.8333, 0.6667, 0.1071], ["Ga", 0.8333, 0.1667, 0.1071], ["N", 0.1667, 0.6667, 0.1203], ["N", 0.3333, 1.0, 0.1203], ["N", 0.1667, 0.1667, 0.1203], ["N", 0.3333, 0.5, 0.1203], ["N", 0.5, 0.8333, 0.1203], ["N", 0.5, 0.3333, 0.1203], ["N", 0.6667, 0.6667, 0.1203], ["N", 0.8333, 1.0, 0.1203], ["N", 0.6667, 0.1667, 0.1203], ["N", 0.8333, 0.5, 0.1203], ["N", 0.0, 0.8333, 0.1203], ["N", 1.0, 0.3333, 0.1203], ["Ga", 0.1667, 0.6667, 0.1607], ["Ga", 0.3333, 1.0, 0.1607], ["Ga", 0.1667, 0.1667, 0.1607], ["Ga", 0.3333, 0.5, 0.1607], ["Ga", 0.5, 0.8333, 0.1607], ["Ga", 0.5, 0.3333, 0.1607], ["Ga", 0.6667, 0.6667, 0.1607], ["Ga", 0.8333, 1.0, 0.1607], ["Ga", 0.6667, 0.1667, 0.1607], ["Ga", 0.8333, 0.5, 0.1607], ["Ga", 0.0, 0.8333, 0.1607], ["Ga", 1.0, 0.3333, 0.1607], ["N", 0.0, 0.5, 0.1739], ["N", 0.1667, 0.8333, 0.1739], ["N", 0.0, 0.0, 0.1739], ["N", 0.1667, 0.3333, 0.1739], ["N", 0.3333, 0.6667, 0.1739], ["N", 0.3333, 0.1667, 0.1739], ["N", 0.5, 0.5, 0.1739], ["N", 0.6667, 0.8333, 0.1739], ["N", 0.5, 0.0, 0.1739], ["N", 0.6667, 0.3333, 0.1739], ["N", 0.8333, 0.6667, 0.1739], ["N", 0.8333, 0.1667, 0.1739], ["Ga", 0.0, 0.5, 0.2143], ["Ga", 0.1667, 0.8333, 0.2143], ["Ga", 0.0, 0.0, 0.2143], ["Ga", 0.1667, 0.3333, 0.2143], ["Ga", 0.3333, 0.6667, 0.2143], ["Ga", 0.3333, 0.1667, 0.2143], ["Ga", 0.5, 0.5, 0.2143], ["Ga", 0.6667, 0.8333, 0.2143], ["Ga", 0.5, 0.0, 0.2143], ["Ga", 0.6667, 0.3333, 0.2143], ["Ga", 0.8333, 0.6667, 0.2143], ["Ga", 0.8333, 0.1667, 0.2143], ["N", 0.1667, 0.6667, 0.2275], ["N", 0.3333, 1.0, 0.2275], ["N", 0.1667, 0.1667, 0.2275], ["N", 0.3333, 0.5, 0.2275], ["N", 0.5, 0.8333, 0.2275], ["N", 0.5, 0.3333, 0.2275], ["N", 0.6667, 0.6667, 0.2275], ["N", 0.8333, 1.0, 0.2275], ["N", 0.6667, 0.1667, 0.2275], ["N", 0.8333, 0.5, 0.2275], ["N", 0.0, 0.8333, 0.2275], ["N", 1.0, 0.3333, 0.2275], ["H", 0.3333, 1.0, 0.2485], ["H", 0.1667, 0.1667, 0.2485], ["H", 0.3333, 0.5, 0.2485], ["H", 0.5, 0.8333, 0.2485], ["H", 0.6667, 0.6667, 0.2485], ["H", 0.6667, 0.1667, 0.2485], ["H", 0.8333, 0.5, 0.2485], ["H", 0.0, 0.8333, 0.2485], ["H", 1.0, 0.3333, 0.2485], ["Si", 0.3916, 0.8167, 0.7412], ["Ta", 0.2792, 0.298, 0.6435], ["Si", 0.3031, 0.5948, 0.8331], ["O", 0.8488, 0.7024, 0.7814], ["O", 0.6785, 0.0477, 0.6439], ["O", 0.5605, 0.7723, 0.6595], ["O", 0.1226, 0.4036, 0.7671], ["O", 0.8878, 0.5989, 0.735], ["O", 0.2202, 0.9958, 0.6899], ["O", 0.7824, 0.1505, 0.9616], ["O", 0.3774, 0.529, 0.8147], ["O", 0.1971, 0.3594, 0.6181], ["O", 0.0587, 0.0839, 0.7112], ["Si", 0.388, 0.0595, 0.9484], ["Si", 0.9553, 0.4157, 0.6907], ["Si", 0.7251, 0.0204, 0.9407], ["Si", 0.6946, 0.744, 0.8973], ["O", 0.6994, 0.0024, 0.8317], ["O", 0.2882, 0.4619, 0.7236], ["O", 0.9939, 0.1916, 0.8062], ["Ta", 0.7994, 0.656, 0.8403], ["O", 0.1314, 0.141, 0.6576], ["Si", 0.0637, 0.0893, 0.7439], ["O", 0.5767, 0.9743, 0.9245], ["Si", 0.504, 0.5144, 0.9354], ["O", 0.2961, 0.5501, 0.865], ["O", 0.7386, 0.4319, 0.7755], ["O", 0.7962, 0.3244, 0.6464], ["Si", 0.8601, 0.845, 0.7694], ["O", 0.9743, 0.6682, 0.8277], ["O", 0.0283, 0.3848, 0.6644], ["O", 0.557, 0.6489, 0.9152], ["O", 0.354, 0.3883, 0.9253], ["O", 0.6093, 0.1735, 0.7945], ["Si", 0.5165, 0.7055, 0.6286], ["Si", 0.3153, 0.8242, 0.63], ["Ta", 0.5536, 0.8965, 0.8563], ["O", 0.3585, 0.7009, 0.6199], ["O", 0.8078, 0.6693, 0.9656], ["O", 0.0216, 0.4948, 0.6157], ["O", 0.8663, 0.396, 0.8177], ["Si", 0.9472, 0.3546, 0.634], ["O", 0.2228, 0.5261, 0.9187], ["O", 0.9881, 0.9571, 0.9606], ["O", 0.5402, 0.6286, 0.7711], ["O", 0.6652, 0.9788, 0.6945], ["Si", 0.9613, 0.6703, 0.7061], ["O", 0.652, 0.8488, 0.8798], ["O", 0.6466, 0.8258, 0.6122], ["O", 0.5551, 0.5912, 0.7157], ["O", 0.149, 0.3526, 0.9606], ["Si", 0.0067, 0.5547, 0.8138], ["Ta", 0.0227, 0.9662, 0.6799], ["O", 0.5586, 0.1575, 0.6709], ["O", 0.6913, 0.882, 0.9585], ["O", 0.1018, 0.7876, 0.9617], ["O", 0.3532, 0.2263, 0.6189], ["O", 0.9405, 0.1148, 0.8635], ["O", 0.2998, 0.8284, 0.6628], ["O", 0.4365, 0.9602, 0.6161], ["O", 0.9139, 0.5363, 0.6856], ["O", 0.9409, 0.6398, 0.9166], ["Ta", 0.948, 0.7869, 0.9429], ["O", 0.8118, 0.5151, 0.8634], ["O", 0.4298, 0.92, 0.768], ["O", 0.0612, 0.9662, 0.6107], ["O", 0.6965, 0.6553, 0.8709], ["O", 0.7513, 0.3886, 0.9677], ["O", 0.5982, 0.2187, 0.6132], ["Ta", 0.6349, 0.1236, 0.703], ["Ta", 0.8821, 0.0257, 0.8286], ["O", 0.4305, 0.33, 0.7287], ["O", 0.7568, 0.8056, 0.7432], ["O", 0.3806, 0.3993, 0.6774], ["Si", 0.4118, 0.443, 0.7098], ["O", 0.4117, 0.7662, 0.8332], ["O", 0.3758, 0.7775, 0.893], ["O", 0.4874, 0.5611, 0.9659], ["O", 0.4405, 0.3711, 0.7846], ["O", 0.0544, 0.4556, 0.7176], ["O", 0.5985, 0.1428, 0.74], ["O", 0.9374, 0.3313, 0.8854], ["O", 0.5214, 0.7949, 0.7351], ["O", 0.037, 0.8315, 0.656], ["O", 0.8124, 0.2718, 0.7007], ["O", 0.6377, 0.5679, 0.8172], ["O", 0.5345, 0.1962, 0.9413], ["Si", 0.5068, 0.0897, 0.7684], ["O", 0.2581, 0.6636, 0.7465], ["O", 0.2063, 0.2046, 0.7582], ["Si", 0.2462, 0.612, 0.8907], ["O", 0.8409, 0.8178, 0.9126], ["O", 0.3884, 0.1314, 0.7656], ["Si", 0.3713, 0.2646, 0.7591], ["Si", 0.9482, 0.1953, 0.8937], ["O", 0.8465, 0.9478, 0.6655], ["Si", 0.6942, 0.9345, 0.6633], ["O", 0.1071, 0.6103, 0.8813], ["Si", 0.2557, 0.8737, 0.692], ["Si", 0.2023, 0.3742, 0.9293], ["Si", 0.7627, 0.3157, 0.7915], ["Si", 0.0245, 0.8176, 0.6238], ["O", 0.7618, 0.3565, 0.9141], ["O", 0.51, 0.0165, 0.8751], ["O", 0.13, 0.7388, 0.7068], ["O", 0.1668, 0.7985, 0.6145], ["Si", 0.18, 0.497, 0.7391], ["O", 0.4147, 0.9531, 0.9671], ["O", 0.6127, 0.4595, 0.9327], ["O", 0.099, 0.2517, 0.9084], ["O", 0.2925, 0.1116, 0.9633], ["O", 0.4869, 0.5512, 0.6195], ["O", 0.0103, 0.587, 0.7807], ["Ta", 0.91, 0.4951, 0.8924], ["Si", 0.666, 0.3506, 0.9393], ["Si", 0.9866, 0.2539, 0.7757], ["O", 0.8504, 0.2694, 0.7725], ["O", 0.8863, 0.8584, 0.8394], ["Si", 0.6499, 0.1808, 0.6414], ["O", 0.9533, 0.1374, 0.7524], ["O", 0.0181, 0.9393, 0.7578], ["Si", 0.8735, 0.5829, 0.7674], ["O", 0.9104, 0.2174, 0.6154], ["O", 0.3356, 0.9765, 0.9185], ["O", 0.8252, 0.923, 0.7932], ["O", 0.3881, 0.9079, 0.7137], ["O", 0.8317, 0.0775, 0.914], ["Si", 0.5917, 0.7009, 0.7409], ["O", 0.9252, 0.7926, 0.7011], ["Si", 0.5012, 0.5255, 0.7974], ["O", 0.8836, 0.686, 0.6132], ["O", 0.1515, 0.5606, 0.8216], ["Si", 0.4461, 0.938, 0.9057]]}, "structure_after_r2scan": {"lattice_angstrom": [[9.567, 5.524, 0.0], [-9.567, 5.524, 0.0], [0.0, 0.0, 48.488]], "sites_fractional": [["Ga", 0.0028, 0.4994, 0.5788], ["Ga", 0.1725, 0.8356, 0.5742], ["Ga", 0.0078, 0.9963, 0.5775], ["Ga", 0.1679, 0.336, 0.5799], ["Ga", 0.3364, 0.6684, 0.577], ["Ga", 0.3364, 0.1734, 0.5812], ["Ga", 0.5034, 0.5069, 0.5812], ["Ga", 0.6714, 0.8364, 0.5756], ["Ga", 0.5014, 0.002, 0.5798], ["Ga", 0.6634, 0.3205, 0.5806], ["Ga", 0.8371, 0.6635, 0.5771], ["Ga", 0.8467, 0.172, 0.5795], ["N", 0.1702, 0.666, 0.5647], ["N", 0.3376, 0.0089, 0.5657], ["N", 0.1709, 0.171, 0.5662], ["N", 0.3369, 0.5023, 0.5661], ["N", 0.5004, 0.8354, 0.5646], ["N", 0.5049, 0.3392, 0.5676], ["N", 0.6701, 0.6655, 0.5654], ["N", 0.8423, 0.0029, 0.566], ["N", 0.6728, 0.1605, 0.5656], ["N", 0.8302, 0.4905, 0.5665], ["N", 0.0031, 0.8286, 0.5625], ["N", 0.0076, 0.3375, 0.5643], ["Ga", 0.1667, 0.6654, 0.5245], ["Ga", 0.3351, 0.003, 0.5252], ["Ga", 0.168, 0.168, 0.5258], ["Ga", 0.3336, 0.4996, 0.5255], ["Ga", 0.4996, 0.8342, 0.5247], ["Ga", 0.5011, 0.3347, 0.5264], ["Ga", 0.6665, 0.6653, 0.5251], ["Ga", 0.8353, 0.0017, 0.5253], ["Ga", 0.6679, 0.1657, 0.5256], ["Ga", 0.8324, 0.4976, 0.5258], ["Ga", 0.9997, 0.8328, 0.5236], ["Ga", 0.0013, 0.3337, 0.525], ["N", 0.0, 0.5, 0.5119], ["N", 0.1667, 0.8333, 0.5119], ["N", 0.0, 0.0, 0.5119], ["N", 0.1667, 0.3333, 0.5119], ["N", 0.3333, 0.6667, 0.5119], ["N", 0.3333, 0.1667, 0.5119], ["N", 0.5, 0.5, 0.5119], ["N", 0.6667, 0.8333, 0.5119], ["N", 0.5, 0.0, 0.5119], ["N", 0.6667, 0.3333, 0.5119], ["N", 0.8333, 0.6667, 0.5119], ["N", 0.8333, 0.1667, 0.5119], ["Ga", 0.0, 0.5, 0.4715], ["Ga", 0.1667, 0.8333, 0.4715], ["Ga", 0.0, 0.0, 0.4715], ["Ga", 0.1667, 0.3333, 0.4715], ["Ga", 0.3333, 0.6667, 0.4715], ["Ga", 0.3333, 0.1667, 0.4715], ["Ga", 0.5, 0.5, 0.4715], ["Ga", 0.6667, 0.8333, 0.4715], ["Ga", 0.5, 0.0, 0.4715], ["Ga", 0.6667, 0.3333, 0.4715], ["Ga", 0.8333, 0.6667, 0.4715], ["Ga", 0.8333, 0.1667, 0.4715], ["N", 0.1667, 0.6667, 0.4583], ["N", 0.3333, 1.0, 0.4583], ["N", 0.1667, 0.1667, 0.4583], ["N", 0.3333, 0.5, 0.4583], ["N", 0.5, 0.8333, 0.4583], ["N", 0.5, 0.3333, 0.4583], ["N", 0.6667, 0.6667, 0.4583], ["N", 0.8333, 1.0, 0.4583], ["N", 0.6667, 0.1667, 0.4583], ["N", 0.8333, 0.5, 0.4583], ["N", 0.0, 0.8333, 0.4583], ["N", 1.0, 0.3333, 0.4583], ["Ga", 0.1667, 0.6667, 0.418], ["Ga", 0.3333, 1.0, 0.418], ["Ga", 0.1667, 0.1667, 0.418], ["Ga", 0.3333, 0.5, 0.418], ["Ga", 0.5, 0.8333, 0.418], ["Ga", 0.5, 0.3333, 0.418], ["Ga", 0.6667, 0.6667, 0.418], ["Ga", 0.8333, 1.0, 0.418], ["Ga", 0.6667, 0.1667, 0.418], ["Ga", 0.8333, 0.5, 0.418], ["Ga", 0.0, 0.8333, 0.418], ["Ga", 1.0, 0.3333, 0.418], ["N", 0.0, 0.5, 0.4048], ["N", 0.1667, 0.8333, 0.4048], ["N", 0.0, 0.0, 0.4048], ["N", 0.1667, 0.3333, 0.4048], ["N", 0.3333, 0.6667, 0.4048], ["N", 0.3333, 0.1667, 0.4048], ["N", 0.5, 0.5, 0.4048], ["N", 0.6667, 0.8333, 0.4048], ["N", 0.5, 0.0, 0.4048], ["N", 0.6667, 0.3333, 0.4048], ["N", 0.8333, 0.6667, 0.4048], ["N", 0.8333, 0.1667, 0.4048], ["Ga", 0.0, 0.5, 0.3644], ["Ga", 0.1667, 0.8333, 0.3644], ["Ga", 0.0, 0.0, 0.3644], ["Ga", 0.1667, 0.3333, 0.3644], ["Ga", 0.3333, 0.6667, 0.3644], ["Ga", 0.3333, 0.1667, 0.3644], ["Ga", 0.5, 0.5, 0.3644], ["Ga", 0.6667, 0.8333, 0.3644], ["Ga", 0.5, 0.0, 0.3644], ["Ga", 0.6667, 0.3333, 0.3644], ["Ga", 0.8333, 0.6667, 0.3644], ["Ga", 0.8333, 0.1667, 0.3644], ["N", 0.1667, 0.6667, 0.3512], ["N", 0.3333, 1.0, 0.3512], ["N", 0.1667, 0.1667, 0.3512], ["N", 0.3333, 0.5, 0.3512], ["N", 0.5, 0.8333, 0.3512], ["N", 0.5, 0.3333, 0.3512], ["N", 0.6667, 0.6667, 0.3512], ["N", 0.8333, 1.0, 0.3512], ["N", 0.6667, 0.1667, 0.3512], ["N", 0.8333, 0.5, 0.3512], ["N", 0.0, 0.8333, 0.3512], ["N", 1.0, 0.3333, 0.3512], ["H", 0.3333, 1.0, 0.3302], ["H", 0.1667, 0.1667, 0.3302], ["H", 0.3333, 0.5, 0.3302], ["H", 0.5, 0.8333, 0.3302], ["H", 0.6667, 0.6667, 0.3302], ["H", 0.6667, 0.1667, 0.3302], ["H", 0.8333, 0.5, 0.3302], ["H", 0.0, 0.8333, 0.3302], ["H", 1.0, 0.3333, 0.3302], ["Ga", 0.9933, 0.4981, 0.0053], ["Ga", 0.1583, 0.8334, 0.9978], ["Ga", 0.9953, 0.9956, 0.9973], ["Ga", 0.1606, 0.3315, 0.9975], ["Ga", 0.3333, 0.6656, 0.0054], ["Ga", 0.3237, 0.1596, 0.9995], ["Ga", 0.4979, 0.5027, 0.0003], ["Ga", 0.6688, 0.8375, 0.9956], ["Ga", 0.4904, 0.9998, 0.0017], ["Ga", 0.6634, 0.3328, 0.0019], ["Ga", 0.8275, 0.6671, 0.0025], ["Ga", 0.8202, 0.161, 0.998], ["N", 0.1644, 0.6661, 0.0123], ["N", 0.3209, 0.9942, 0.0147], ["N", 0.1599, 0.1664, 0.0117], ["N", 0.3257, 0.4955, 0.0135], ["N", 0.5002, 0.8337, 0.0123], ["N", 0.493, 0.3318, 0.0124], ["N", 0.6618, 0.6712, 0.0135], ["N", 0.8321, 0.0013, 0.012], ["N", 0.6595, 0.1645, 0.0143], ["N", 0.831, 0.502, 0.0152], ["N", 0.996, 0.8329, 0.0141], ["N", 0.992, 0.3294, 0.0118], ["Ga", 0.1665, 0.6687, 0.0541], ["Ga", 0.3311, 0.9993, 0.0538], ["Ga", 0.165, 0.1656, 0.0523], ["Ga", 0.3321, 0.4976, 0.0538], ["Ga", 0.503, 0.8351, 0.0534], ["Ga", 0.4983, 0.3325, 0.053], ["Ga", 0.666, 0.6686, 0.0533], ["Ga", 0.8337, 0.9997, 0.0521], ["Ga", 0.6665, 0.1663, 0.0537], ["Ga", 0.8322, 0.5007, 0.0549], ["Ga", 0.0003, 0.8346, 0.0534], ["Ga", 0.9987, 0.3304, 0.0531], ["N", 0.0, 0.5, 0.0668], ["N", 0.1667, 0.8333, 0.0668], ["N", 0.0, 0.0, 0.0668], ["N", 0.1667, 0.3333, 0.0668], ["N", 0.3333, 0.6667, 0.0668], ["N", 0.3333, 0.1667, 0.0668], ["N", 0.5, 0.5, 0.0668], ["N", 0.6667, 0.8333, 0.0668], ["N", 0.5, 0.0, 0.0668], ["N", 0.6667, 0.3333, 0.0668], ["N", 0.8333, 0.6667, 0.0668], ["N", 0.8333, 0.1667, 0.0668], ["Ga", 0.0, 0.5, 0.1071], ["Ga", 0.1667, 0.8333, 0.1071], ["Ga", 0.0, 0.0, 0.1071], ["Ga", 0.1667, 0.3333, 0.1071], ["Ga", 0.3333, 0.6667, 0.1071], ["Ga", 0.3333, 0.1667, 0.1071], ["Ga", 0.5, 0.5, 0.1071], ["Ga", 0.6667, 0.8333, 0.1071], ["Ga", 0.5, 0.0, 0.1071], ["Ga", 0.6667, 0.3333, 0.1071], ["Ga", 0.8333, 0.6667, 0.1071], ["Ga", 0.8333, 0.1667, 0.1071], ["N", 0.1667, 0.6667, 0.1203], ["N", 0.3333, 1.0, 0.1203], ["N", 0.1667, 0.1667, 0.1203], ["N", 0.3333, 0.5, 0.1203], ["N", 0.5, 0.8333, 0.1203], ["N", 0.5, 0.3333, 0.1203], ["N", 0.6667, 0.6667, 0.1203], ["N", 0.8333, 1.0, 0.1203], ["N", 0.6667, 0.1667, 0.1203], ["N", 0.8333, 0.5, 0.1203], ["N", 0.0, 0.8333, 0.1203], ["N", 1.0, 0.3333, 0.1203], ["Ga", 0.1667, 0.6667, 0.1607], ["Ga", 0.3333, 1.0, 0.1607], ["Ga", 0.1667, 0.1667, 0.1607], ["Ga", 0.3333, 0.5, 0.1607], ["Ga", 0.5, 0.8333, 0.1607], ["Ga", 0.5, 0.3333, 0.1607], ["Ga", 0.6667, 0.6667, 0.1607], ["Ga", 0.8333, 1.0, 0.1607], ["Ga", 0.6667, 0.1667, 0.1607], ["Ga", 0.8333, 0.5, 0.1607], ["Ga", 0.0, 0.8333, 0.1607], ["Ga", 1.0, 0.3333, 0.1607], ["N", 0.0, 0.5, 0.1739], ["N", 0.1667, 0.8333, 0.1739], ["N", 0.0, 0.0, 0.1739], ["N", 0.1667, 0.3333, 0.1739], ["N", 0.3333, 0.6667, 0.1739], ["N", 0.3333, 0.1667, 0.1739], ["N", 0.5, 0.5, 0.1739], ["N", 0.6667, 0.8333, 0.1739], ["N", 0.5, 0.0, 0.1739], ["N", 0.6667, 0.3333, 0.1739], ["N", 0.8333, 0.6667, 0.1739], ["N", 0.8333, 0.1667, 0.1739], ["Ga", 0.0, 0.5, 0.2143], ["Ga", 0.1667, 0.8333, 0.2143], ["Ga", 0.0, 0.0, 0.2143], ["Ga", 0.1667, 0.3333, 0.2143], ["Ga", 0.3333, 0.6667, 0.2143], ["Ga", 0.3333, 0.1667, 0.2143], ["Ga", 0.5, 0.5, 0.2143], ["Ga", 0.6667, 0.8333, 0.2143], ["Ga", 0.5, 0.0, 0.2143], ["Ga", 0.6667, 0.3333, 0.2143], ["Ga", 0.8333, 0.6667, 0.2143], ["Ga", 0.8333, 0.1667, 0.2143], ["N", 0.1667, 0.6667, 0.2275], ["N", 0.3333, 1.0, 0.2275], ["N", 0.1667, 0.1667, 0.2275], ["N", 0.3333, 0.5, 0.2275], ["N", 0.5, 0.8333, 0.2275], ["N", 0.5, 0.3333, 0.2275], ["N", 0.6667, 0.6667, 0.2275], ["N", 0.8333, 1.0, 0.2275], ["N", 0.6667, 0.1667, 0.2275], ["N", 0.8333, 0.5, 0.2275], ["N", 0.0, 0.8333, 0.2275], ["N", 1.0, 0.3333, 0.2275], ["H", 0.3333, 1.0, 0.2485], ["H", 0.1667, 0.1667, 0.2485], ["H", 0.3333, 0.5, 0.2485], ["H", 0.5, 0.8333, 0.2485], ["H", 0.6667, 0.6667, 0.2485], ["H", 0.6667, 0.1667, 0.2485], ["H", 0.8333, 0.5, 0.2485], ["H", 0.0, 0.8333, 0.2485], ["H", 1.0, 0.3333, 0.2485], ["Si", 0.3915, 0.8145, 0.7413], ["Ta", 0.2826, 0.2996, 0.6431], ["Si", 0.3009, 0.5883, 0.8326], ["O", 0.8484, 0.6982, 0.7806], ["O", 0.6804, 0.0458, 0.644], ["O", 0.5608, 0.7696, 0.6594], ["O", 0.1244, 0.4005, 0.767], ["O", 0.8905, 0.5957, 0.7344], ["O", 0.2208, 0.9937, 0.6902], ["O", 0.7773, 0.1467, 0.9616], ["O", 0.3742, 0.5235, 0.8137], ["O", 0.1952, 0.3569, 0.6181], ["O", 0.0519, 0.0759, 0.7106], ["Si", 0.3904, 0.064, 0.9464], ["Si", 0.9574, 0.4123, 0.6906], ["Si", 0.7206, 0.0164, 0.9406], ["Si", 0.6878, 0.7367, 0.897], ["O", 0.701, 0.0017, 0.8313], ["O", 0.2913, 0.4606, 0.7235], ["O", 0.9948, 0.1895, 0.8064], ["Ta", 0.7946, 0.6491, 0.8406], ["O", 0.1372, 0.1419, 0.6577], ["Si", 0.0645, 0.0855, 0.7433], ["O", 0.5741, 0.9674, 0.9235], ["Si", 0.5023, 0.5092, 0.9337], ["O", 0.2923, 0.5401, 0.8644], ["O", 0.7393, 0.4274, 0.7746], ["O", 0.7996, 0.3222, 0.6471], ["Si", 0.8629, 0.8427, 0.7691], ["O", 0.9708, 0.6631, 0.828], ["O", 0.0317, 0.3824, 0.6642], ["O", 0.5475, 0.6469, 0.9147], ["O", 0.3518, 0.3814, 0.9244], ["O", 0.6093, 0.1697, 0.7941], ["Si", 0.5159, 0.7025, 0.6286], ["Si", 0.3174, 0.8244, 0.6299], ["Ta", 0.5529, 0.8938, 0.8556], ["O", 0.3591, 0.6998, 0.6199], ["O", 0.8093, 0.6622, 0.9651], ["O", 0.022, 0.4934, 0.6158], ["O", 0.8641, 0.3925, 0.8175], ["Si", 0.9494, 0.3528, 0.634], ["O", 0.2179, 0.5169, 0.9182], ["O", 0.9845, 0.9518, 0.9607], ["O", 0.5419, 0.6258, 0.7706], ["O", 0.6703, 0.9742, 0.6943], ["Si", 0.9632, 0.6677, 0.7055], ["O", 0.6494, 0.8434, 0.8789], ["O", 0.6465, 0.8222, 0.6123], ["O", 0.5578, 0.5952, 0.7151], ["O", 0.1503, 0.3472, 0.9605], ["Si", 0.0046, 0.5512, 0.8138], ["Ta", 0.025, 0.9638, 0.6791], ["O", 0.5613, 0.1546, 0.6712], ["O", 0.6873, 0.8789, 0.9588], ["O", 0.1027, 0.7868, 0.962], ["O", 0.3533, 0.2242, 0.6186], ["O", 0.9389, 0.1077, 0.8638], ["O", 0.3031, 0.8289, 0.6626], ["O", 0.4398, 0.9596, 0.6159], ["O", 0.9161, 0.5327, 0.6853], ["O", 0.9447, 0.6389, 0.9162], ["Ta", 0.9474, 0.7832, 0.9426], ["O", 0.8082, 0.5081, 0.8637], ["O", 0.4261, 0.9168, 0.7682], ["O", 0.0556, 0.9629, 0.6114], ["O", 0.6894, 0.6446, 0.8712], ["O", 0.7113, 0.3692, 0.9668], ["O", 0.6022, 0.2219, 0.6139], ["Ta", 0.6384, 0.1179, 0.7028], ["Ta", 0.8823, 0.022, 0.8285], ["O", 0.4381, 0.3339, 0.7277], ["O", 0.7594, 0.8068, 0.743], ["O", 0.3838, 0.4026, 0.6769], ["Si", 0.4162, 0.446, 0.7093], ["O", 0.412, 0.7591, 0.8331], ["O", 0.3733, 0.7671, 0.8929], ["O", 0.4907, 0.5478, 0.965], ["O", 0.4392, 0.3672, 0.7839], ["O", 0.056, 0.4525, 0.7175], ["O", 0.6039, 0.1353, 0.7399], ["O", 0.9362, 0.325, 0.8849], ["O", 0.5239, 0.7967, 0.7357], ["O", 0.0413, 0.8278, 0.656], ["O", 0.8158, 0.2672, 0.7005], ["O", 0.6343, 0.5634, 0.8169], ["O", 0.5167, 0.197, 0.9311], ["Si", 0.5087, 0.0867, 0.7678], ["O", 0.259, 0.6607, 0.7465], ["O", 0.2101, 0.2021, 0.7561], ["Si", 0.244, 0.6031, 0.8901], ["O", 0.8326, 0.8095, 0.913], ["O", 0.394, 0.1323, 0.7639], ["Si", 0.3752, 0.2644, 0.7576], ["Si", 0.9458, 0.1889, 0.8936], ["O", 0.8484, 0.9434, 0.6641], ["Si", 0.6964, 0.931, 0.6627], ["O", 0.106, 0.6041, 0.8807], ["Si", 0.2576, 0.8721, 0.6919], ["Si", 0.2001, 0.3664, 0.9289], ["Si", 0.7627, 0.312, 0.7911], ["Si", 0.0251, 0.8149, 0.6239], ["O", 0.7723, 0.3552, 0.9158], ["O", 0.5013, 0.0067, 0.8748], ["O", 0.1319, 0.7361, 0.7064], ["O", 0.1695, 0.7999, 0.6143], ["Si", 0.1819, 0.4942, 0.7389], ["O", 0.442, 0.9817, 0.9662], ["O", 0.6175, 0.4653, 0.9272], ["O", 0.0957, 0.2426, 0.9085], ["O", 0.2985, 0.116, 0.9628], ["O", 0.485, 0.5475, 0.6196], ["O", 0.0097, 0.5842, 0.7807], ["Ta", 0.9105, 0.4905, 0.8923], ["Si", 0.6539, 0.3458, 0.9361], ["Si", 0.9886, 0.2509, 0.7757], ["O", 0.8524, 0.2662, 0.7725], ["O", 0.8788, 0.8502, 0.8398], ["Si", 0.6526, 0.1801, 0.6417], ["O", 0.9557, 0.1343, 0.7525], ["O", 0.0213, 0.9371, 0.7577], ["Si", 0.874, 0.5793, 0.7668], ["O", 0.9101, 0.2155, 0.6153], ["O", 0.325, 0.9567, 0.9194], ["O", 0.829, 0.9206, 0.7932], ["O", 0.3893, 0.9058, 0.7137], ["O", 0.8298, 0.0734, 0.9142], ["Si", 0.5944, 0.7022, 0.7408], ["O", 0.9269, 0.7899, 0.7006], ["Si", 0.4996, 0.5213, 0.7966], ["O", 0.8846, 0.6825, 0.6134], ["O", 0.1498, 0.557, 0.8216], ["Si", 0.4396, 0.927, 0.9055]]}, "definitions": "The barrier for holes is the channel's valence edge less the insulator's, and that for electrons is the insulator's conduction edge less the channel's. By our own rule, the glass's valence edge passes over one filled level for every 20 anions, which in oxides usually puts it 0.2 to 0.7 eV under the highest, and with nitrogen can put it further. Its conduction edge passes over up to as many empty levels that are spread over fewer than ten atoms.", "run_times": ["r²SCAN and HSE06 on the channel's crystal (4 atoms): 11 s on 16 vCPUs (Intel Xeon).", "melt, quench and vibrations of the glass with PET-MAD, 6 runs (124 atoms): 1,035 to 2,204 s each on 4 vCPUs (AMD EPYC, Intel Xeon).", "r²SCAN relaxation of the glass in the DFT code, 6 runs (124 atoms): 179 to 843 s each on 16 vCPUs (AMD EPYC).", "levels of the glass in the DFT code, once with HSE06 and twice with dielectric-dependent PBE0, 6 runs (124 atoms): 319 to 1,192 s each on 16 vCPUs (AMD EPYC, Intel Xeon).", "melt and quench of the insulator on the channel with PET-MAD, 10 runs (301 atoms): 680 to 3,142 s each on 16 vCPUs (AMD EPYC, Intel Xeon).", "r²SCAN relaxation of the stack in the DFT code, 10 runs (391 atoms): 357 to 990 s each on 16 vCPUs (AMD EPYC, Intel Xeon)."]}